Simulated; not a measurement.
{"series": "Permittivity and gap: perovskite SrTiO₃ with 1 M for Ti in 4 formula units, as a (001) film at +2% biaxial strain", "what_changes": "M", "about": "These values are gathered from the members' own records, and the series may have further members that aren't given here. A pair of members is compared in the methods that have both. The methods disagree on it if two put it in opposite orders, each by more than any stated margin, and it's otherwise too close to tell if one is within that margin. Signs are counted likewise. A percentage is null where the mean size is within the margin. Agreement between methods doesn't show that they're right.", "quantities": [{"quantity": "1000 over the static permittivity normal to the film", "methods_and_checks": ["DFT in VASP at 0 K, in small ordered cells, from structures that the learned potential PET-MAD proposed. Each functional has its own relaxations. A ferroelectric cell's permittivity is that of one frozen domain. So a dopant or strain that makes it more polar can lower it here, and yet raise it at room temperature, by bringing the Curie point nearer. No such permittivity has a check against measurements. Of the checks against measurements that bear on such cells, r²SCAN+rVV10 passed 2 and missed 4, as the members' records say. It missed the check of changes with doping and alloying. A doped cell is one arrangement in one shape of cell, either of which can decide the sign of a change. Undoped SrTiO₃ is slightly ferroelectric here in r²SCAN+rVV10 and PBEsol, but not in the LDA, so a change that undoes this can raise its permittivity. The real crystal isn't polar even when cold, because of its ions' quantum motion, which is left out here."], "members": [{"member": "Hf", "note": "By formal charges, its ions' shifts give a polarisation in µC/cm² of 19.9 in r²SCAN+rVV10, 22.6 in PBEsol and 20.4 in the LDA. Its own record lists a doubt.", "r²SCAN+rVV10": 10.0, "PBEsol": 12.9, "LDA": 9.9}, {"member": "Zr", "note": "By formal charges, its ions' shifts give a polarisation in µC/cm² of 21.8 in r²SCAN+rVV10, 24.5 in PBEsol and 22 in the LDA. Its own record lists a doubt.", "r²SCAN+rVV10": 13.6, "PBEsol": 14.8, "LDA": 11.7}], "agreement": {"margin": 0.4, "all methods": {"on_each_member's_sign": {"agree": 2, "disagree": 0}, "on_each_pair's_order": {"agree": 1, "disagree": 0}}, "PBEsol against r²SCAN+rVV10": {"on_each_member's_sign": {"agree": 2, "disagree": 0}, "on_each_pair's_order": {"agree": 1, "disagree": 0}, "mean_difference": 2.05, "mean_absolute_difference_as_percent_of_the_mean_size": 17.4, "mean_absolute_difference_in_changes_between_members_as_percent_of_their_mean_size": 47.2}, "LDA against r²SCAN+rVV10": {"on_each_member's_sign": {"agree": 2, "disagree": 0}, "on_each_pair's_order": {"agree": 1, "disagree": 0}, "mean_difference": -1.0, "mean_absolute_difference_as_percent_of_the_mean_size": 8.5, "mean_absolute_difference_in_changes_between_members_as_percent_of_their_mean_size": 50.0}}}, {"quantity": "1000 over the mean static permittivity", "methods_and_checks": ["DFT in VASP at 0 K, in small ordered cells, from structures that the learned potential PET-MAD proposed. Each functional has its own relaxations. A ferroelectric cell's permittivity is that of one frozen domain. So a dopant or strain that makes it more polar can lower it here, and yet raise it at room temperature, by bringing the Curie point nearer. No such permittivity has a check against measurements. Of the checks against measurements that bear on such cells, r²SCAN+rVV10 passed 2 and missed 4, as the members' records say. It missed the check of changes with doping and alloying. A doped cell is one arrangement in one shape of cell, either of which can decide the sign of a change. Undoped SrTiO₃ is slightly ferroelectric here in r²SCAN+rVV10 and PBEsol, but not in the LDA, so a change that undoes this can raise its permittivity. The real crystal isn't polar even when cold, because of its ions' quantum motion, which is left out here."], "members": [{"member": "Hf", "note": "By formal charges, its ions' shifts give a polarisation in µC/cm² of 19.9 in r²SCAN+rVV10, 22.6 in PBEsol and 20.4 in the LDA. Its own record lists a doubt.", "r²SCAN+rVV10": 14.1, "PBEsol": 15.4, "LDA": 13.8}, {"member": "Zr", "note": "By formal charges, its ions' shifts give a polarisation in µC/cm² of 21.8 in r²SCAN+rVV10, 24.5 in PBEsol and 22 in the LDA. Its own record lists a doubt.", "r²SCAN+rVV10": 15.8, "PBEsol": 16.1, "LDA": 14.8}], "agreement": {"margin": 0.4, "all methods": {"on_each_member's_sign": {"agree": 2, "disagree": 0}, "on_each_pair's_order": {"agree": 1, "disagree": 0}}, "PBEsol against r²SCAN+rVV10": {"on_each_member's_sign": {"agree": 2, "disagree": 0}, "on_each_pair's_order": {"agree": 1, "disagree": 0}, "mean_difference": 0.8, "mean_absolute_difference_as_percent_of_the_mean_size": 5.4, "mean_absolute_difference_in_changes_between_members_as_percent_of_their_mean_size": 58.8}, "LDA against r²SCAN+rVV10": {"on_each_member's_sign": {"agree": 2, "disagree": 0}, "on_each_pair's_order": {"agree": 1, "disagree": 0}, "mean_difference": -0.65, "mean_absolute_difference_as_percent_of_the_mean_size": 4.3, "mean_absolute_difference_in_changes_between_members_as_percent_of_their_mean_size": 41.2}}}, {"quantity": "the permittivity between fields of ±1 MV/cm normal to the film", "methods_and_checks": ["DFT in VASP at 0 K, in small ordered cells, from structures that the learned potential PET-MAD proposed. Each functional has its own relaxations. Of the checks against measurements that bear on such cells, r²SCAN+rVV10 passed none and missed 1, as the members' records say. A doped cell is one arrangement in one shape of cell, either of which can decide the sign of a change."], "members": [{"member": "Hf", "note": "The field switches it in every functional. Its own record lists a doubt.", "r²SCAN+rVV10": 146.0, "PBEsol": 162.0, "LDA": 143.0}, {"member": "Zr", "note": "The field switches it in r²SCAN+rVV10 and PBEsol. Its own record lists a doubt.", "r²SCAN+rVV10": 159.0, "PBEsol": 172.0, "LDA": 124.0}], "agreement": {"margin": 4.3, "all methods": {"on_each_member's_sign": {"agree": 2, "disagree": 0}, "on_each_pair's_order": {"agree": 0, "disagree": 1}}, "PBEsol against r²SCAN+rVV10": {"on_each_member's_sign": {"agree": 2, "disagree": 0}, "on_each_pair's_order": {"agree": 1, "disagree": 0}, "mean_difference": 14.5, "mean_absolute_difference_as_percent_of_the_mean_size": 9.5, "mean_absolute_difference_in_changes_between_members_as_percent_of_their_mean_size": 23.1}, "LDA against r²SCAN+rVV10": {"on_each_member's_sign": {"agree": 2, "disagree": 0}, "on_each_pair's_order": {"agree": 0, "disagree": 1}, "mean_difference": -19.0, "mean_absolute_difference_as_percent_of_the_mean_size": 12.5, "mean_absolute_difference_in_changes_between_members_as_percent_of_their_mean_size": 246.2}}}, {"quantity": "the gap, in eV", "methods_and_checks": ["DFT in VASP at 0 K, in small ordered cells, from structures that the learned potential PET-MAD proposed. Each functional has its own relaxations, but for the hybrids and any G₀W₀, which are on the r²SCAN+rVV10 structures. Of the checks against measurements that bear on such cells, HSE06 passed 1 and missed none, as the members' records say. A doped cell is one arrangement in one shape of cell, either of which can decide the sign of a change."], "members": [{"member": "Hf", "note": "Its own record lists a doubt.", "r²SCAN+rVV10": 3.02, "PBEsol": 2.66, "LDA": 2.59, "HSE06": 4.17, "dielectric-dependent hybrid": 4.31}, {"member": "Zr", "note": "Its own record lists a doubt.", "r²SCAN+rVV10": 3.03, "PBEsol": 2.66, "LDA": 2.59, "HSE06": 4.17, "dielectric-dependent hybrid": 4.32}], "agreement": {"margin": 0.02, "all methods": {"on_each_member's_sign": {"agree": 2, "disagree": 0}, "on_each_pair's_order": {"agree": 0, "disagree": 0, "too_close_to_tell": 1}}, "PBEsol against r²SCAN+rVV10": {"on_each_member's_sign": {"agree": 2, "disagree": 0}, "on_each_pair's_order": {"agree": 0, "disagree": 0, "too_close_to_tell": 1}, "mean_difference": -0.365, "mean_absolute_difference_as_percent_of_the_mean_size": 12.1, "mean_absolute_difference_in_changes_between_members_as_percent_of_their_mean_size": null}, "LDA against r²SCAN+rVV10": {"on_each_member's_sign": {"agree": 2, "disagree": 0}, "on_each_pair's_order": {"agree": 0, "disagree": 0, "too_close_to_tell": 1}, "mean_difference": -0.435, "mean_absolute_difference_as_percent_of_the_mean_size": 14.4, "mean_absolute_difference_in_changes_between_members_as_percent_of_their_mean_size": null}, "HSE06 against r²SCAN+rVV10": {"on_each_member's_sign": {"agree": 2, "disagree": 0}, "on_each_pair's_order": {"agree": 0, "disagree": 0, "too_close_to_tell": 1}, "mean_difference": 1.15, "mean_absolute_difference_as_percent_of_the_mean_size": 37.9, "mean_absolute_difference_in_changes_between_members_as_percent_of_their_mean_size": null}, "dielectric-dependent hybrid against r²SCAN+rVV10": {"on_each_member's_sign": {"agree": 2, "disagree": 0}, "on_each_pair's_order": {"agree": 0, "disagree": 0, "too_close_to_tell": 1}, "mean_difference": 1.29, "mean_absolute_difference_as_percent_of_the_mean_size": 42.6, "mean_absolute_difference_in_changes_between_members_as_percent_of_their_mean_size": null}}}]}